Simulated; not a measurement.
{"material": "amorphous Si₂N₂O", "defect": "H in place of O", "method": "These results are calculated by density functional theory, in the hybrid HSE06 unless a key names another functional. The film is modelled by 6 periodic cells, with no surface, which were chosen from 32 for a low energy, a wide gap and few dangling bonds. First the learned potential PET-MAD-S 1.6 quenched 1 from the melt at about 60 K/ps, with springs to keep hot anions from pairing; learned NEP potentials quenched 5 from the melt at about 4 K/ps and a chosen density, with springs against gas molecules, and the learned PET-MAD-S 1.6 annealed those. r²SCAN then aged each by keeping whichever of over 100 local disturbances lowered it, and r²SCAN+rVV10 relaxed it to zero stress. Plain r²SCAN then relaxed its atoms once more. Each site is a random O atom of a cell. The film only relaxes about the defect, and isn't melted or annealed with it, so an impurity that was there during growth may be bonded otherwise. Our plane-wave PAW DFT code relaxed each charge at fixed volume and spin, first in r²SCAN (500 eV) from distorted starts and from the neighbouring charges' structures, and then in HSE06 (450 eV) from the best of those, at the k-point (¼, ¼, ¼), with Γ too for the band edges. Spin–orbit coupling and zero-point motion are left out. Charged cells have Kumagai and Oba's correction, and vertical levels that of Gake et al., both in our own code, with the film's dielectric constants from perturbation theory in r²SCAN, at Γ in one to three of its cells.", "known_error": "In our tests, mostly on vacancies, H and main-group guests in oxides and nitrides, a site's thermodynamic level in HSE06 moved by 0.05 eV in VASP at the same structures (root mean square), by 0.2 in a cell four times as large, and by 0.2 with 60% more starts, which moved a mean of six sites by 0.1. Most hardly moved, and a few by 1 eV or more. Those starts moved HSE06's vertical levels by 0.4 eV, and formation energies in both HSE06 and r²SCAN by 0.2, apart from two sites in Si₃N₄. Where we compared them, HSE06's gaps of such cells lay from about 1.5 eV under measured ones (SiO₂ and AlN) to about 1 over (Nb₂O₅), so whether a level near an edge is in a real film's gap isn't settled.", "check_against_measurements": "We found no measured level of an identified defect in an amorphous nitride. In HSE06, eleven vertical levels in amorphous oxides were 0.9 eV from measured absorption, photoemission and detrapping energies (root mean square), which misses our bar of 0.6, though an absorption also has the attraction that these leave out. The error in a change was 1.2 eV, against 2.1 for predicting none. HSE06's thermodynamic levels in two silicate glasses failed against redox potentials in melts: under 80% of pairs were in order, and changes were worse than predicting none. A melt compensates each charge and these cells don't, and the errors follow the defect's charge, by about 1 eV for each unit.", "definitions": "A level is the Fermi level at which two relaxed charges are equal in energy, whatever barrier lies between them. A vertical level keeps the atoms of its first charge, and has no attraction between electron and hole. Each method's edges are its own highest filled and lowest empty levels of the same cell with nothing added. They can be tail states, and they and the film's own traps can lie on the miscoordinated atoms that a fast quench leaves. U is the level at which a charge gains an electron less that at which it loses one. It is given only at sites where every carrier is on or beside the defect, so its mean needn't be the difference of the mean levels. A carrier counts as spread if under about half of it lies in a sphere of 15 atoms' volume. So small a cell can't hold a shallow, hydrogen-like state. A state with no unpaired electron is spin-restricted. Each method has its own state of each charge, which is the lowest that it found, except that one with a spread carrier has to be 0.7 eV lower to count, and one with a carrier trapped elsewhere 0.5 eV. Charges that weren't tried can be lower, as the film itself can trap further carriers. A bond is any contact within 0.45 Å of the covalent radii's sum that no third atom bridges at over 80°. Formation energies have the Fermi level at the method's own valence edge, and exchange atoms with H₂ molecules and O₂ molecules. They leave out what the glass itself gained, where undoing the defect shows a gain. An atom's spin or share is that in its Voronoi cell.", "charges_tried": ["+1", "0", "−1"], "site": "5 of 6", "place_angstrom": [2.84, 9.79, 6.75], "bonds_of_the_O_that_was_there_in_r2scan": "Si at 1.62, Si at 1.64 Å", "the_host_cells_atoms_by_number_of_bonds_in_r2scan": {"N": {"2": 1, "3": 41, "4": 2}, "O": {"2": 22}, "Si": {"4": 43, "5": 1}}, "structure_before_relaxing_made_from_the_r2scan_host": {"lattice_angstrom": [[11.337, 0.254, -0.166], [0.25, 10.984, -0.148], [-0.163, -0.148, 10.613]], "positions_angstrom": {"N1": [8.77, 9.13, 2.86], "N2": [8.17, 6.69, 4.06], "N3": [2.21, 6.44, 2.21], "N4": [10.74, 3.15, 1.56], "N5": [10.92, 9.67, 0.27], "N6": [0.51, 2.91, 10.1], "N7": [9.17, 7.46, 9.51], "N8": [11.46, 5.09, 3.51], "N9": [9.17, 4.62, 10.14], "N10": [5.64, 9.97, 2.73], "N11": [2.77, 4.83, 10.33], "N12": [8.68, 7.69, 6.68], "N13": [3.48, 1.18, 2.65], "N14": [6.34, 8.63, 5.38], "N15": [10.79, 10.63, 2.88], "N16": [7.32, 0.22, 6.13], "N17": [9.13, 4.55, 5.44], "N18": [8.39, 0.29, 0.86], "N19": [7.36, 4.24, 8.06], "N20": [2.13, 9.41, 2.17], "N21": [6.39, 2.25, 1.66], "N22": [6.63, 4.73, 0.22], "N23": [3.69, 10.61, 0.24], "N24": [2.83, 3.4, 8.26], "N25": [6.66, 5.74, 5.85], "N26": [4.66, 9.15, 8.93], "N27": [-0.02, 8.02, 7.86], "N28": [7.24, 9.33, 8.19], "N29": [7.6, 2.59, 5.81], "N30": [10.2, 1.32, 5.37], "N31": [10.31, 1.21, 9.96], "N32": [4.44, 4.2, 2.03], "N33": [9.78, 2.94, 7.61], "N34": [3.45, 2.3, 0.21], "N35": [5.73, 0.41, 10.11], "N36": [-0.3, 5.66, 1.09], "N37": [4.19, 8.08, 0.94], "N38": [4.15, 10.43, 4.59], "N39": [1.0, 0.55, 1.45], "N40": [5.65, 1.64, 4.31], "N41": [7.08, 4.03, 3.27], "N42": [8.21, 1.09, 3.54], "N43": [3.41, 0.74, 8.56], "N44": [2.04, 3.66, 2.07], "O45": [8.64, 6.83, 1.38], "O46": [0.62, 1.98, 3.82], "O47": [6.75, 6.8, 8.35], "O48": [4.02, 7.91, 3.65], "O49": [6.67, 9.06, 0.22], "O50": [5.06, 2.29, 6.97], "O51": [0.52, 1.46, 7.72], "O52": [2.27, 8.54, 9.3], "O53": [2.73, 1.44, 6.12], "O54": [5.36, 10.58, 6.89], "O55": [0.43, 7.13, 10.02], "O56": [11.25, 7.84, 2.88], "O57": [0.29, 3.57, 5.98], "O58": [11.05, 6.5, 5.73], "O59": [10.46, 8.98, 5.14], "O60": [1.41, 10.69, 4.75], "O61": [4.72, 5.31, 7.98], "O62": [9.66, 9.9, 8.8], "O63": [2.25, 6.2, 8.05], "O64": [7.69, 2.3, 9.94], "O65": [6.42, 7.59, 2.35], "Si66": [3.5, 2.73, 1.89], "Si67": [10.39, 7.86, 6.36], "Si68": [8.01, 7.57, 2.63], "Si69": [0.58, 3.35, 2.93], "Si70": [7.11, 1.43, 0.35], "Si71": [10.76, 5.04, 5.11], "Si72": [2.3, 3.22, 9.9], "Si73": [8.93, 10.81, 2.35], "Si74": [6.29, 5.47, 7.53], "Si75": [9.74, 10.73, 10.17], "Si76": [7.59, 3.95, 9.79], "Si77": [2.58, -0.01, 1.77], "Si78": [4.69, 0.44, 3.59], "Si79": [3.08, 7.94, 2.29], "Si80": [6.16, 4.05, 1.64], "Si81": [10.33, 8.99, 3.55], "Si82": [6.17, 1.63, 5.98], "Si83": [8.44, 3.68, 6.85], "Si84": [0.15, 1.75, 0.7], "Si85": [1.32, 7.36, 8.69], "Si86": [10.75, 4.36, 0.34], "Si87": [8.49, 1.17, 5.27], "Si88": [0.49, 6.15, 2.53], "Si89": [9.52, 6.41, 0.11], "Si90": [6.78, 9.85, 6.6], "Si91": [10.94, 2.48, 6.42], "Si92": [6.19, 9.74, 9.46], "Si93": [2.82, 10.85, 5.51], "Si94": [10.83, 2.22, 8.73], "Si95": [7.42, 7.27, 5.51], "Si96": [6.92, 2.29, 3.3], "Si97": [4.01, 0.77, 10.15], "Si98": [7.69, 5.04, 4.53], "Si99": [-0.05, 0.58, 4.32], "Si100": [3.54, 8.89, 10.19], "Si101": [3.5, 2.04, 7.45], "Si102": [8.02, 7.8, 8.29], "Si103": [5.09, 9.05, 4.19], "Si104": [0.59, 9.96, 1.65], "Si105": [10.56, 8.5, 9.36], "Si106": [3.0, 5.06, 1.48], "Si107": [4.04, 10.19, 7.76], "Si108": [3.27, 5.05, 8.63], "Si109": [5.71, 8.76, 1.49], "H110": [2.84, 9.79, 6.75]}}, "gap_in_hse06_ev": 4.71, "gap_in_r2scan_ev": 3.81, "levels": [{"charges": "+1/0", "above_valence_edge_in_hse06_ev": 2.2, "below_conduction_edge_in_hse06_ev": 2.51, "above_valence_edge_in_r2scan_ev": 1.44, "notes_on_hse06": ["Here the spin changes on the atoms beside the H, and hardly on the H itself."]}, {"charges": "0/−1", "above_valence_edge_in_hse06_ev": 2.08, "below_conduction_edge_in_hse06_ev": 2.64, "above_valence_edge_in_r2scan_ev": 1.55, "notes_on_hse06": ["Here the spin changes on the atoms beside the H, and hardly on the H itself."]}, {"charges": "+1/−1", "above_valence_edge_in_hse06_ev": 2.14, "below_conduction_edge_in_hse06_ev": 2.57, "above_valence_edge_in_r2scan_ev": 1.5}], "vertical_levels": [{"from_charge": "+1", "to_charge": "0", "above_valence_edge_in_hse06_ev": 3.85, "below_conduction_edge_in_hse06_ev": 0.86}, {"from_charge": "0", "to_charge": "+1", "above_valence_edge_in_hse06_ev": 0.05, "below_conduction_edge_in_hse06_ev": 4.67}, {"from_charge": "0", "to_charge": "−1", "above_valence_edge_in_hse06_ev": 3.68, "below_conduction_edge_in_hse06_ev": 1.03}, {"from_charge": "−1", "to_charge": "0", "above_valence_edge_in_hse06_ev": 0.68, "below_conduction_edge_in_hse06_ev": 4.03}], "u_by_charge_in_hse06_ev": {"0": -0.13}, "states_in_hse06": [{"charge": "+1", "unpaired_electrons": 0, "lowest_of_the_charges_tried_at_fermi_levels": "below 2.14 eV", "formation_energy_in_hse06_ev": 4.22, "formation_energy_in_r2scan_ev": 4.95, "correction_included_in_hse06_ev": 0.25, "bonds_of_the_added_H": "Si at 1.61, Si at 1.71 Å", "unpaired_electrons_tried_in_either_method": [0], "starts": {"HSE06": 1, "r²SCAN": 8}, "largest_force_ev_per_angstrom": 0.015, "relaxed_positions_of_atoms_that_moved_over_0.15_angstrom": {"Si93": [2.87, 11.01, 5.4], "H110": [2.91, 9.95, 6.75]}}, {"charge": "0", "unpaired_electrons": 1, "carriers": "on or beside the defect", "formation_energy_in_hse06_ev": 6.43, "formation_energy_in_r2scan_ev": 6.38, "bonds_of_the_added_H": "Si at 1.49 Å", "atoms_with_most_spin": [{"atom": "Si107", "spin": 0.5, "from_the_added_atom_angstrom": 2.3, "bonds": "N at 1.71, N at 1.71, O at 1.83 Å"}, {"atom": "H110", "spin": 0.13}], "unpaired_electrons_tried_in_either_method": [1], "starts": {"HSE06": 1, "r²SCAN": 11}, "largest_force_ev_per_angstrom": 0.037, "relaxed_positions_of_atoms_that_moved_over_0.15_angstrom": {"N16": [8.16, -0.48, 5.87], "N17": [9.01, 4.4, 5.44], "N26": [4.8, 9.32, 8.82], "N29": [7.57, 2.2, 6.07], "N43": [3.61, 0.83, 8.41], "O50": [4.88, 2.58, 6.79], "O52": [2.43, 8.53, 9.04], "O54": [5.97, 11.08, 6.76], "O55": [0.55, 7.27, 10.04], "O58": [10.92, 6.39, 5.78], "O59": [10.6, 8.85, 5.1], "O60": [1.45, 10.72, 4.57], "Si82": [5.96, 1.64, 6.05], "Si83": [8.38, 3.52, 6.89], "Si87": [8.57, 0.96, 5.29], "Si90": [7.19, 9.82, 6.51], "Si100": [3.62, 8.95, 10.02], "Si101": [3.4, 2.16, 7.37], "Si107": [4.46, 10.39, 7.53], "H110": [2.32, 10.01, 6.69]}}, {"charge": "−1", "unpaired_electrons": 0, "carriers": "on or beside the defect", "lowest_of_the_charges_tried_at_fermi_levels": "above 2.14 eV", "formation_energy_in_hse06_ev": 8.5, "formation_energy_in_r2scan_ev": 7.94, "correction_included_in_hse06_ev": 0.32, "bonds_of_the_added_H": "Si at 1.50 Å", "shortest_new_or_shortened_unbridged_contacts_between_the_films_cations": ["Si93–Si107 at 2.38 Å"], "unpaired_electrons_tried_in_either_method": [0, 2], "starts": {"HSE06": 1, "r²SCAN": 14}, "largest_force_ev_per_angstrom": 0.027, "relaxed_positions_of_atoms_that_moved_over_0.15_angstrom": {"N16": [8.16, -0.5, 5.88], "N17": [9.01, 4.4, 5.44], "N26": [4.76, 9.33, 8.81], "N29": [7.55, 2.2, 6.06], "N43": [3.63, 0.87, 8.48], "O50": [4.85, 2.58, 6.76], "O52": [2.38, 8.57, 9.08], "O54": [5.95, 11.1, 6.71], "O55": [0.52, 7.25, 10.04], "O58": [10.93, 6.38, 5.8], "O59": [10.6, 8.83, 5.1], "O60": [1.56, 10.79, 4.48], "Si82": [5.93, 1.62, 6.04], "Si83": [8.36, 3.5, 6.88], "Si87": [8.57, 0.94, 5.29], "Si90": [7.13, 9.86, 6.49], "Si93": [2.75, 10.67, 5.68], "Si100": [3.61, 8.97, 10.03], "Si101": [3.38, 2.13, 7.37], "Si107": [4.24, 10.38, 7.52], "H110": [1.86, 9.71, 6.4]}}]}